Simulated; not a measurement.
{"formula": "Ba2ScZrS6", "space_group": "P2_1/c", "property": "electric field gradients and quadrupole couplings", "method": {"name": "r²SCAN+rVV10", "program": "dft", "known_error": "In our tests on 74 crystals, 83 quadrupole couplings of various elements lay typically 10% from the measured ones, and within 25% four times in five, though small ones can be far off."}, "notes": ["The gradients are for atoms at rest. Vzz is the tensor's principal value of largest size. A coupling is the size of eQVzz/h, for the isotope's tabulated quadrupole moment Q (Stone, IAEA, INDC(NDS)-0833, 2021). A site's number counts its element's sites in the structure's order."], "caution": "Some of these results are doubtful; see the notes after them.", "values": {"sites": {"Ba": {"Vzz_1e21_V_per_m2": 3.92, "asymmetry": 0.54, "isotope": "137Ba", "quadrupole_coupling_size_MHz": 22.3, "highest_NQR_line_MHz": 11.7}, "Sc": {"Vzz_1e21_V_per_m2": -0.08, "asymmetry": 0.58, "Vzz_axis": "at 42° to its shortest bond (to S)", "isotope": "45Sc", "quadrupole_coupling_size_MHz": 0.442, "highest_NQR_line_MHz": 0.091}, "Zr": {"Vzz_1e21_V_per_m2": -0.23, "asymmetry": 0.29, "isotope": "91Zr", "quadrupole_coupling_size_MHz": 0.985, "highest_NQR_line_MHz": 0.291}, "S1": {"Vzz_1e21_V_per_m2": -1.29, "asymmetry": 0.85, "isotope": "33S", "quadrupole_coupling_size_MHz": 2.17, "highest_NQR_line_MHz": 1.21}, "S2": {"Vzz_1e21_V_per_m2": -1.36, "asymmetry": 0.85, "isotope": "33S", "quadrupole_coupling_size_MHz": 2.29, "highest_NQR_line_MHz": 1.27}, "S3": {"Vzz_1e21_V_per_m2": -1.82, "asymmetry": 0.45, "isotope": "33S", "quadrupole_coupling_size_MHz": 3.05, "highest_NQR_line_MHz": 1.58}}}, "structure": {"cell": {"a": 7.038, "b": 7.065, "c": 12.218, "beta": 125.16}, "sites": [["Ba", "4e", 0.2426, 0.0329, 0.7496], ["Sc", "2a", 0, 0, 0], ["Zr", "2d", 0.5, 0, 0.5], ["S", "4e", 0.1929, 0.2189, 0.4743], ["S", "4e", 0.2564, 0.7188, 0.4747], ["S", "4e", 0.2991, 0.0023, 0.25]], "relaxed_in": "r²SCAN+rVV10", "starting_structure": "a calculated one from the Alexandria database"}, "ground_state": {"method": "r²SCAN+rVV10", "program": "dft", "energy_above_hull_meV_per_atom": 88, "magnetic_order": "none"}, "notes_on_the_results": {"notes": ["At Sc, a coarser mesh of k-points changes the gradient by 11%.", "At Ba, Zr, S1, S2 and S3, a coarser mesh of k-points may change the gradient by up to a quarter, or by 0.04 × 10²¹ V/m² where it is small.", "Where the asymmetry is near 1, Vzz's sign and axis say little."]}, "run_times": {"this_property": ["r²SCAN+rVV10 single point with electric field gradients, 2 runs (20 atoms): 21 s (200 k-points) and 45 s (392 k-points) on 16 vCPUs (AMD EPYC)."]}}